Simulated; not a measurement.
{"subject": "GaAs with B on 6.25% of the Ga sites (1.4×10²¹ cm⁻³)", "series": ["Dopants on 6.25% of the Ga sites of GaAs (1.4×10²¹ cm⁻³)", "B on Ga in GaAs"], "host": {"name": "GaAs", "space_group": "F-43m", "conventional_vectors_ang": {"a": [5.668, 0.0, 0.0], "b": [0.0, 5.668, 0.0], "c": [0.0, 0.0, 5.668]}, "about": "Its lattice was relaxed beforehand in our DFT code, with r²SCAN.", "conduction_edge_at": "Γ", "valence_edge_at": "Γ"}, "cell": {"about": "One neutral dopant in a periodic cell with the undoped lattice, so the dopants form an ordered array, all of them substitutional, with no pairs, clusters or compensating defects. It doesn't show whether so much can be dissolved, or how much of it would be active in a real sample. In particular, one neutral dopant can't form a negative DX centre by taking another's electron.", "formula": "Ga15As16B", "nearest_dopants_apart_ang": 9.8, "vectors_ang": [[-5.668, 5.668, 5.668], [5.668, -5.668, 5.668], [5.668, 5.668, -5.668]]}, "structure": {"method": "r²SCAN in VASP 6.6.1 (our patched build), on a k-mesh of 3×3×3, through Γ, with our own optimiser. PBEsol first relaxed 6 starts with no symmetry in a cell of 64 atoms: the dopant on its site, with its neighbours moved out or in, with a bond broken in either of two ways, and shaken. r²SCAN then relaxed the lowest few there, each with the symmetry that it nearly had, and the best once more with no symmetry and a bond stretched. The lowest, and up to three others that might be lower at this concentration, were then relaxed in this cell. A form with less symmetry is taken only if it's lower by about 0.03 eV. In r²SCAN, a dopant whose valence differs from the replaced atom's began with a moment, and unless one is given lost it, or was lower without it. A hybrid's own relaxation, which wasn't run, might trap a carrier that this leaves free.", "site": "Ga site, beside 4 As", "point_group": "-43m", "keeps_the_site's_symmetry": true, "dopant's_move_ang": 0.0, "bonds_ang": ["As 2.178", "As 2.178", "As 2.178", "As 2.178"], "the_replaced_atom's_bonds_ang": ["As 2.454", "As 2.454", "As 2.454", "As 2.454"], "atoms_near_the_dopant_ang": ["B 0.000 0.000 0.000", "As 1.258 -1.258 -1.258", "As -1.258 1.258 -1.258", "As -1.258 -1.258 1.258", "As 1.258 1.258 1.258", "Ga 0.017 -2.781 2.781", "Ga 0.017 2.781 -2.781", "Ga -2.781 0.017 2.781", "Ga 2.781 2.781 -0.017", "Ga 2.781 -0.017 2.781", "Ga -2.781 2.781 0.017", "Ga -0.016 2.781 2.781", "Ga -0.016 -2.781 -2.781", "Ga 2.781 0.017 -2.781", "Ga 2.781 -2.781 0.017", "Ga -2.781 -0.016 -2.781", "Ga -2.781 -2.781 -0.016"]}, "lattice_strain": {"method": "r²SCAN in VASP 6.6.1 (our patched build): the doped cell's stress, less the undoped cell's and corrected for the plane waves' cutoff and the forces left on its atoms, over the host's stiffness. This is the strain that would free the cell, to first order, averaged over the dopant's orientations. It includes the free carriers' own effect. The bands below are at the undoped lattice, and the gap's further change is the undoped host's under this strain, in r²SCAN.", "known_error": "Against measured lattices, for 17 dopants in Si, Ge, diamond, GaAs, GaSb and two oxides, the median error in the strain over the dopants' density was 0.25 Å³, or 9%, with every sign right, which passed our check. In those oxides, Nb's in SrTiO₃ was 1% too large, and Sn's in In₂O₃ 37% too small. It has no layered host.", "mean_linear_strain_percent": -0.962, "linear_strain_over_the_dopants'_density_ang3": -7.01, "gap's_further_change_eV": 0.231}, "bands": {"method": "Each method is a self-consistent run in VASP 6.6.1 (our patched build) on the structure above, with a Gaussian smearing of 0.08 eV and no spin–orbit coupling. Our own script unfolds its orbitals by projecting them on the host's Bloch states. A doped cell's band edge is where most of the weight of the host's edge state has gone, so the dopant's own states may lie in the gap beyond it. Where the dopant splits degenerate states, an edge or valley is the mean of those that fold onto one k-point of the cell. Changes are from the same cell with no dopant, and an edge's own shift is against the mean potential at the cores of the host's atoms beyond the dopant's neighbours. A share on an atom is that of the weight within all the atoms' spheres. Carriers count as free where over half of their orbital (or 35%, if that gives a whole number of them) lies on the host's few states nearest the edge, or nearly all on its nearest dozen, and the edge itself holds some. Two filled orbitals that share one such state evenly count as one. The plane waves reach 430 eV, with the PAW files As_GW, B_GW and Ga_d_GW. The array folds host states near the conduction edge onto each other, and the dopant's self-consistent potential mixes them. The scattering potential is the root-mean-square matrix element between those that first become nearly level, about 0.41 eV from the edge and 1.11 Å⁻¹ apart, times the cell's volume. Where a second band is nearly level at the same wavevector, the mean includes the element with it too, which may be zero by symmetry. In the Born approximation the rate of scattering between them goes as its square. It isn't a mobility, and says nothing of scattering between other states. It's left out where the dopant mixes them strongly with further levels.", "known_error": "For 11 isovalent dopants in tetrahedral hosts and In₂O₃, HSE06's change of gap, with the lattice free, always had the measured sign, and a median error of 0.02 eV, or 18% (15 to 34% in the meta-GGAs). It missed our check on the differences between one host's dopants. In our tests on F in ZnO and Al in Si, a cutoff of 620 eV with finer grids moved the meta-GGAs' change of gap, Fermi level and mass by at most 1%. For Al in 54 atoms of Si, a finer k-mesh moved HSE06's by 3%, 1% and under 1%. The array's shape matters. For 147 dopants in two shapes of cell, scaled to one concentration, r²SCAN's change of gap differed by a median of 0.012 eV (28% of it), and for one in ten by over 0.04 eV, or more than its own size. ", "HSE06, a screened hybrid": {"k_mesh": "2×2×2, shifted off Γ", "spin": "It was run without spin.", "outcome": "It gives no free carriers.", "undoped_gap_eV": 1.3, "gap_change_eV": -0.153, "conduction_edge": {"shift_eV": -0.151, "weight_kept_percent": 96, "on_the_dopant_percent": 4.0}, "valence_edge": {"shift_eV": 0.002, "weight_kept_percent": 96, "on_the_dopant_percent": 1.0}, "gap_between_the_cell's_filled_and_empty_bands_at_the_k_points_run_eV": 1.147, "next_valleys": [{"band": "conduction", "at": "L", "from_the_edge_when_undoped_eV": 0.414, "change_eV": 0.041}], "conduction_band_at_the_level_that_one_electron_for_each_dopant_would_reach": {"slope_over_the_undoped_band's": 0.97, "at_each_pair_of_k_points": [0.98, 0.98, 0.97, 0.97], "with_only_the_seven_nearest_put_down_to_the_array": 0.96, "with_the_array's_own_slowing": 0.94, "weight_kept_percent": 90, "on_the_dopant_percent": 4.3, "mostly_in_its_shell": "p", "on_the_replaced_atom_when_undoped_percent": 3.9}, "scattering_potential_for_electrons_eV_ang3": 31.0}, "r²SCAN, a meta-GGA": {"k_mesh": "6×6×6, shifted off Γ", "spin": "It was run without spin.", "outcome": "It gives no free carriers.", "gap_change_eV": -0.151, "conduction_edge": {"shift_eV": -0.154, "weight_kept_percent": 96, "on_the_dopant_percent": 4.2}, "valence_edge": {"shift_eV": -0.004, "weight_kept_percent": 96, "on_the_dopant_percent": 0.9}, "gap_between_the_cell's_filled_and_empty_bands_at_the_k_points_run_eV": 0.774, "next_valleys": [{"band": "conduction", "at": "L", "from_the_edge_when_undoped_eV": 0.411, "change_eV": 0.041}], "conduction_band_at_the_level_that_one_electron_for_each_dopant_would_reach": {"slope_over_the_undoped_band's": 0.98, "at_each_pair_of_k_points": [0.98, 0.98, 0.98, 0.98], "with_only_the_seven_nearest_put_down_to_the_array": 0.96, "with_the_array's_own_slowing": 0.94, "weight_kept_percent": 89, "on_the_dopant_percent": 4.3, "mostly_in_its_shell": "p", "on_the_replaced_atom_when_undoped_percent": 3.9}, "scattering_potential_for_electrons_eV_ang3": 30.0}, "TASK, a meta-GGA made for band gaps": {"k_mesh": "6×6×6, shifted off Γ", "spin": "It was run without spin.", "outcome": "It gives no free carriers.", "gap_change_eV": -0.195, "conduction_edge": {"shift_eV": -0.181, "weight_kept_percent": 94, "on_the_dopant_percent": 4.7}, "valence_edge": {"shift_eV": 0.014, "weight_kept_percent": 96, "on_the_dopant_percent": 0.9}, "gap_between_the_cell's_filled_and_empty_bands_at_the_k_points_run_eV": 1.342, "next_valleys": [{"band": "conduction", "at": "L", "from_the_edge_when_undoped_eV": 0.34, "change_eV": 0.056}], "conduction_band_at_the_level_that_one_electron_for_each_dopant_would_reach": {"slope_over_the_undoped_band's": 0.99, "at_each_pair_of_k_points": [0.99, 0.99, 0.98, 0.98], "with_only_the_seven_nearest_put_down_to_the_array": 0.97, "with_the_array's_own_slowing": 0.94, "weight_kept_percent": 88, "on_the_dopant_percent": 4.3, "mostly_in_its_shell": "p", "on_the_replaced_atom_when_undoped_percent": 3.9}, "scattering_potential_for_electrons_eV_ang3": 32.0}, "LAK, a meta-GGA made for gaps and bonding": {"k_mesh": "6×6×6, shifted off Γ", "spin": "It was run without spin.", "outcome": "It gives no free carriers.", "gap_change_eV": -0.181, "conduction_edge": {"shift_eV": -0.18, "weight_kept_percent": 94, "on_the_dopant_percent": 4.4}, "valence_edge": {"shift_eV": 0.002, "weight_kept_percent": 96, "on_the_dopant_percent": 1.0}, "gap_between_the_cell's_filled_and_empty_bands_at_the_k_points_run_eV": 1.223, "next_valleys": [{"band": "conduction", "at": "L", "from_the_edge_when_undoped_eV": 0.276, "change_eV": 0.058}], "conduction_band_at_the_level_that_one_electron_for_each_dopant_would_reach": {"slope_over_the_undoped_band's": 0.97, "at_each_pair_of_k_points": [0.98, 0.97, 0.97, 0.97], "with_only_the_seven_nearest_put_down_to_the_array": 0.95, "with_the_array's_own_slowing": 0.93, "weight_kept_percent": 89, "on_the_dopant_percent": 4.5, "mostly_in_its_shell": "p", "on_the_replaced_atom_when_undoped_percent": 3.9}, "scattering_potential_for_electrons_eV_ang3": 33.0}, "agreement": "The methods agree on the number of free carriers. At the undoped lattice the gap narrows in HSE06, r²SCAN, TASK and LAK."}, "run_times": ["PBEsol relaxation of a doped cell in VASP, 6 runs (64 atoms): 231 to 445 s each on 8 vCPUs (AMD EPYC, Intel Xeon).", "r²SCAN relaxation of a doped cell in VASP, 2 runs (64 atoms): 790 to 2,678 s each on 32 vCPUs (AMD EPYC, Intel Xeon).", "r²SCAN relaxation of a doped cell in VASP (32 atoms): 638 s on 8 vCPUs (Intel Xeon).", "r²SCAN stress of the doped cell in VASP (32 atoms): 565 s on 16 vCPUs (Intel Xeon).", "r²SCAN stress of the undoped cell in VASP (32 atoms): 564 s on 16 vCPUs (Intel Xeon).", "r²SCAN bands of the doped cell in VASP (32 atoms): 1,014 s on 16 vCPUs (Intel Xeon).", "r²SCAN bands of the undoped cell in VASP (32 atoms): 612 s on 16 vCPUs (AMD EPYC).", "TASK bands of the doped cell in VASP (32 atoms): 527 s on 16 vCPUs (AMD EPYC).", "TASK bands of the undoped cell in VASP (32 atoms): 593 s on 16 vCPUs (AMD EPYC).", "LAK bands of the doped cell in VASP (32 atoms): 454 s on 16 vCPUs (Intel Xeon).", "LAK bands of the undoped cell in VASP (32 atoms): 510 s on 16 vCPUs (Intel Xeon).", "HSE06 bands of the doped cell in VASP (32 atoms): 1,232 s on 32 vCPUs (Intel Xeon).", "HSE06 bands of the undoped cell in VASP (32 atoms): 886 s on 32 vCPUs (AMD EPYC)."]}